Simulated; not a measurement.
{"material": "amorphous SiO₂/largely crystalline HfO₂ with an oxide layer of Lu, at 3.6×10¹⁴ cations/cm²", "family": "thinner and thicker dipole layers between amorphous silica and largely crystalline hafnia", "design": {"dopant": "Lu", "codopant": null, "share": 50, "cations": 4}, "added_cations_1e14_per_cm2": {"Lu": 3.63}, "method": "Learned potentials made this structure. NEP89 quenched the two films, and PET-MAD relaxed them, and then, with every mass set to 25 u, melted the middle of the stack at 5000 K, held it at 3200 K for 4.5 ps, cooled it to 1400 K in 9 ps and then to 100 K, and relaxed it. r²SCAN at 500 eV (PAW, Γ point, dipole correction) then relaxed it for up to 12 steps, towards 0.12 eV/Å. Atoms tagged 0 stayed where the potentials put them, and those tagged 2 moved as one body. The undoped stacks' and crystalline oxides' values were calculated beforehand in the DFT code, with the same PAW files. A threshold shift is the vacuum step of a blank, which is the same stack with a layer of HfO₂, less this stack's. The blank's layer has as many cations as this one. What HSE06 adds to the blank is taken from a blank with eight. No cell was tested for whether bonds still join the silica to the hafnia.", "check_against_measurements": "At this dose the method failed its check. With La, Al and Y, mean shifts from the blank were 0.165 V off, where predicting no shift gives 0.166, though the three came out in the measured order. From the stack with no layer, which wasn't the check's zero, they were 0.05 V off. The measured values were interpolated or scaled from other doses, and the other elements and quantities are unchecked at this one. No measured shift was compared for Lu.", "limits": "There is no silicon channel, gate metal or fixed charge, and the layer was put at the interface by hand. The potentials have no explicit long-range electrostatics. PET-MAD's energies favour large dipoles more than r²SCAN's do, so it probably exaggerates differences between layers. The slab's free faces can set its gap. The melt's height is fixed by an assumed volume for each oxide, which the added thickness mostly repeats.", "note": "This is one small glass. Its step scatters from glass to glass by 0.6 to 1.2 V, depending on the layer, so only the mean of many is a prediction. A state's shares are as the DFT code divides it among the atoms, and another division would give other shares.", "zero_of_the_shifts": "The blank only adds HfO₂ to HfO₂, which should shift nothing, yet its vacuum step lies 0.21 ± 0.05 V from that of the stack with no layer, for an unknown cause. So the zero of these shifts is unsure by about that much, and those from the blank were mostly more negative than the measured ones. This layer's mean shift is negative from the blank and positive from the stack with no layer, so the calculation doesn't show which way it moves a threshold.", "threshold_shift_of_all_cells_V": {"mean": -0.047, "standard_error": 0.087, "cells": 128, "mean_from_the_stack_with_no_layer": 0.166}, "r2SCAN": {"vacuum_step_hafnia_less_silica_eV": -0.479, "slab_gap_eV": 4.157, "highest_filled_state_shares": {"Si": 0.03, "O": 0.93, "Hf": 0.0, "Lu": 0.04}, "lowest_empty_state_shares": {"Si": 0.01, "O": 0.39, "Hf": 0.58, "Lu": 0.02}, "threshold_shift_V": -0.02, "largest_force_left_eV_per_angstrom": 0.353, "dopants": {"Lu": {"effective_coordination_number": 5.0, "oxygen_bond_angstrom": 2.211, "share_of_its_oxygens_on_Si": 0.59, "share_of_its_oxygens_on_Hf": 0.53}}, "Si_O_Si_bridges": 40, "oxygens_on_one_Si": 16, "O_O_bonds": 0}, "structure_from_the_learned_potentials": {"cell_angstrom": [10.5, 10.5, 29.0], "elements": "Si O O Si Si Si Si O O Si Si O Si O O O O O O Si O O Si O O O O Si O Si O Si O O O O O O Si O O O Si O Si O Si Si O Si O Si Si O O Si O O O O O O O Si O Si O O O O O O O O O O Hf O O O O O O Hf Hf O Hf Hf Hf Hf O Hf O O Hf Hf Hf O O O O O O Hf Hf O O O O O O O Hf O O Hf O O O O O Hf O Hf O O O O O O O Hf O Hf O Hf Hf O O O Hf O Hf Hf O O O O Lu O Lu Lu O Lu", "tags": "1110011111001010100011011001101010001010101110000111001010011011011101011112112112111111121112112111212211211121221112212111221212211211211122111111111111", "positions_angstrom": [[2.249, 10.099, 13.095], [3.13, 4.958, 10.83], [3.719, 9.513, 12.647], [3.596, 3.694, 6.854], [5.059, 10.08, 8.674], [5.813, 4.372, 15.884], [2.638, 6.106, 11.87], [1.307, 0.087, 11.891], [1.067, 1.268, 16.853], [10.295, 1.624, 15.883], [6.963, 6.134, 8.442], [6.933, 4.547, 8.732], [10.435, 9.929, 11.27], [4.485, 0.013, 5.464], [1.467, 8.945, 13.944], [4.47, 0.942, 7.978], [9.349, 9.832, 18.959], [0.477, 1.61, 8.121], [4.698, 9.013, 7.527], [1.615, 8.083, 7.313], [1.862, 3.601, 15.442], [10.188, 6.073, 9.572], [4.222, 6.594, 6.807], [8.503, 3.802, 10.805], [3.608, 7.353, 11.371], [10.227, 4.294, 7.464], [6.672, 10.283, 8.841], [4.47, 8.727, 11.427], [4.295, 2.962, 12.901], [5.058, 1.201, 6.461], [8.55, 4.778, 13.403], [3.952, 9.093, 6.063], [9.966, 0.186, 9.939], [4.401, 7.62, 5.527], [2.312, 8.982, 6.104], [0.42, 6.954, 7.241], [6.786, 3.084, 16.232], [8.428, 6.353, 7.739], [3.017, 3.747, 9.752], [5.656, 6.439, 7.55], [2.804, 0.716, 14.178], [4.059, 3.789, 8.402], [4.824, 2.305, 11.477], [3.492, 2.4, 10.517], [7.342, 3.343, 9.743], [4.502, 2.638, 6.01], [7.608, 0.792, 7.942], [0.862, 3.185, 7.938], [8.03, 2.126, 8.813], [7.131, 7.244, 11.304], [0.637, 5.939, 15.946], [10.288, 6.96, 10.902], [9.959, 5.845, 7.98], [2.048, 3.235, 6.838], [6.567, 6.034, 12.201], [10.395, 0.1, 8.375], [6.832, 7.075, 9.746], [1.39, 3.783, 9.365], [3.802, 5.15, 6.206], [4.372, 9.499, 10.014], [5.413, 0.844, 11.693], [8.996, 0.065, 7.513], [8.761, 7.204, 11.537], [7.19, 5.658, 13.645], [0.916, 9.347, 8.114], [8.894, 3.417, 12.35], [6.015, 3.076, 10.633], [6.142, 8.542, 11.76], [6.688, 1.162, 6.626], [0.349, 8.455, 10.737], [2.917, 7.122, 7.722], [7.437, 6.954, 14.583], [2.808, 6.721, 17.027], [4.251, 2.12, 19.39], [1.96, 3.101, 18.672], [7.075, 0.03, 23.536], [7.034, 0.942, 16.014], [10.47, 8.519, 16.315], [9.005, 5.807, 21.896], [7.953, 8.142, 17.274], [3.925, 1.548, 16.403], [10.269, 3.766, 21.155], [1.165, 8.395, 18.775], [6.345, 7.742, 16.135], [8.094, 3.444, 17.882], [6.146, 5.663, 16.825], [3.272, 8.271, 18.355], [5.536, 5.906, 18.887], [0.396, 2.15, 20.122], [5.603, 5.607, 22.405], [8.69, 5.3, 17.533], [5.978, 2.079, 20.441], [5.965, 9.855, 16.733], [3.915, 9.198, 22.364], [7.361, 9.686, 18.642], [0.18, 5.699, 20.588], [7.942, 7.385, 21.19], [10.452, 3.392, 12.682], [4.492, 8.227, 15.151], [5.16, 7.651, 17.835], [6.987, 4.608, 23.38], [0.054, 1.014, 14.437], [0.707, 7.308, 21.66], [5.835, 9.649, 22.345], [3.493, 2.676, 14.671], [6.823, 8.216, 19.765], [7.749, 2.473, 21.446], [6.5, 5.889, 20.646], [9.521, 2.502, 18.81], [3.885, 7.28, 20.018], [2.327, 2.27, 21.28], [1.375, 0.498, 19.283], [3.079, 0.342, 21.108], [6.401, 7.677, 22.516], [2.777, 5.903, 13.474], [9.899, 6.827, 17.542], [3.85, 4.892, 18.658], [6.72, 0.062, 20.728], [4.961, 3.894, 21.382], [6.565, 3.845, 19.063], [3.848, 6.338, 22.908], [3.232, 3.813, 20.353], [6.086, 4.733, 14.348], [2.144, 4.824, 17.267], [8.884, 9.064, 21.807], [10.228, 0.598, 21.251], [9.611, 3.081, 15.973], [9.24, 2.194, 23.485], [7.05, 1.224, 18.165], [2.176, 5.433, 20.873], [4.795, 1.084, 21.932], [0.373, 9.967, 17.632], [7.672, 10.045, 14.644], [8.517, 0.722, 22.366], [4.237, 4.092, 15.973], [0.033, 9.065, 20.596], [8.641, 3.849, 22.581], [9.484, 7.205, 19.667], [3.754, 10.113, 19.32], [9.185, 0.526, 16.51], [2.798, 7.465, 21.663], [1.794, 9.397, 21.412], [2.946, 1.238, 18.093], [4.219, 10.203, 15.415], [0.971, 6.281, 11.794], [5.576, 0.984, 14.59], [9.231, 9.891, 12.35], [0.707, 5.525, 18.549], [2.365, 7.278, 14.998], [2.769, 9.752, 16.926], [0.067, 4.374, 14.524], [7.148, 0.326, 12.694], [7.997, 2.19, 12.859], [9.738, 9.601, 14.483]]}, "structure_after_r2SCAN": {"cell_angstrom": [10.5, 10.5, 29.0], "elements": "Si O O Si Si Si Si O O Si Si O Si O O O O O O Si O O Si O O O O Si O Si O Si O O O O O O Si O O O Si O Si O Si Si O Si O Si Si O O Si O O O O O O O Si O Si O O O O O O O O O O Hf O O O O O O Hf Hf O Hf Hf Hf Hf O Hf O O Hf Hf Hf O O O O O O Hf Hf O O O O O O O Hf O O Hf O O O O O Hf O Hf O O O O O O O Hf O Hf O Hf Hf O O O Hf O Hf Hf O O O O Lu O Lu Lu O Lu", "tags": "1110011111001010100011011001101010001010101110000111001010011011011101011112112112111111121112112111212211211121221112212111221212211211211122111111111111", "positions_angstrom": [[2.392, 10.052, 13.069], [3.186, 4.944, 10.772], [3.957, 9.501, 12.697], [3.596, 3.694, 6.854], [5.059, 10.08, 8.674], [6.457, 4.025, 15.927], [2.654, 6.012, 11.856], [1.53, -0.063, 11.772], [1.586, 0.847, 16.669], [10.789, 1.247, 15.744], [6.963, 6.134, 8.442], [6.933, 4.547, 8.732], [10.601, 9.844, 11.216], [4.485, 0.013, 5.464], [1.762, 8.769, 13.85], [4.47, 0.942, 7.978], [10.004, 9.302, 18.882], [0.477, 1.61, 8.121], [4.698, 9.013, 7.527], [1.615, 8.083, 7.313], [2.525, 3.296, 15.386], [10.211, 6.015, 9.559], [4.222, 6.594, 6.807], [8.684, 3.783, 10.699], [3.632, 7.304, 11.519], [10.227, 4.294, 7.464], [6.672, 10.283, 8.841], [4.576, 8.63, 11.443], [4.571, 2.89, 12.804], [5.058, 1.201, 6.461], [9.006, 4.634, 13.237], [3.952, 9.093, 6.063], [10.035, 0.166, 9.956], [4.401, 7.62, 5.527], [2.312, 8.982, 6.104], [0.42, 6.954, 7.241], [7.394, 2.702, 16.239], [8.428, 6.353, 7.739], [3.033, 3.704, 9.743], [5.656, 6.439, 7.55], [3.041, 0.652, 14.105], [4.059, 3.789, 8.402], [4.982, 2.249, 11.36], [3.578, 2.366, 10.492], [7.438, 3.369, 9.723], [4.502, 2.638, 6.01], [7.608, 0.792, 7.942], [0.862, 3.185, 7.938], [8.03, 2.126, 8.813], [7.21, 7.107, 11.334], [1.036, 5.587, 15.753], [10.343, 6.919, 10.862], [9.959, 5.845, 7.98], [2.048, 3.235, 6.838], [6.791, 5.824, 12.218], [10.395, 0.1, 8.375], [6.847, 7.012, 9.783], [1.39, 3.783, 9.365], [3.802, 5.15, 6.206], [4.439, 9.388, 10.019], [5.63, 0.796, 11.501], [8.996, 0.065, 7.513], [8.841, 7.167, 11.515], [7.615, 5.42, 13.564], [0.916, 9.347, 8.114], [9.235, 3.298, 12.178], [6.121, 3.132, 10.611], [6.214, 8.377, 11.807], [6.688, 1.162, 6.626], [0.451, 8.379, 10.608], [2.917, 7.122, 7.722], [7.87, 6.75, 14.441], [3.34, 6.265, 16.885], [4.95, 1.578, 19.231], [2.666, 2.572, 18.567], [7.788, -0.593, 23.421], [7.309, 0.534, 15.967], [11.009, 8.086, 16.175], [9.718, 5.183, 21.781], [8.253, 8.159, 16.933], [4.45, 1.095, 16.288], [10.982, 3.143, 21.04], [1.7, 7.858, 18.563], [6.672, 7.517, 15.912], [8.941, 3.067, 17.714], [6.777, 5.342, 16.824], [3.79, 7.856, 18.172], [6.18, 5.753, 18.839], [1.089, 1.547, 20.025], [6.316, 4.983, 22.291], [9.344, 4.962, 17.635], [6.751, 1.519, 20.173], [6.074, 9.512, 16.299], [4.629, 8.574, 22.249], [8.053, 9.166, 18.642], [0.895, 5.086, 20.478], [8.655, 6.761, 21.075], [10.808, 3.16, 12.407], [4.78, 7.807, 14.89], [5.667, 7.372, 17.672], [7.701, 3.984, 23.265], [0.427, 0.622, 14.282], [1.421, 6.684, 21.545], [6.548, 9.026, 22.231], [4.131, 2.35, 14.61], [7.49, 7.47, 19.53], [8.462, 1.85, 21.331], [7.168, 5.276, 20.513], [10.247, 1.961, 18.659], [4.511, 6.806, 19.828], [3.04, 1.646, 21.166], [1.991, -0.071, 19.076], [3.793, -0.282, 20.994], [7.114, 7.054, 22.401], [2.69, 5.581, 13.436], [10.751, 6.323, 17.465], [4.617, 4.42, 18.603], [7.434, -0.561, 20.614], [5.674, 3.27, 21.268], [7.486, 3.058, 19.018], [4.562, 5.715, 22.793], [3.987, 3.208, 20.246], [6.66, 4.41, 14.378], [3.032, 4.297, 17.208], [9.597, 8.44, 21.692], [10.941, -0.025, 21.136], [10.24, 2.762, 15.834], [9.953, 1.57, 23.37], [7.39, 0.489, 18.082], [2.889, 4.809, 20.758], [5.509, 0.461, 21.817], [0.917, 9.576, 17.45], [7.956, 9.849, 14.509], [9.231, 0.099, 22.252], [4.884, 3.685, 16.045], [0.739, 8.462, 20.47], [9.355, 3.226, 22.466], [10.199, 6.655, 19.616], [4.372, 9.595, 19.14], [9.668, 0.173, 16.405], [3.512, 6.842, 21.549], [2.507, 8.773, 21.297], [3.578, 0.761, 17.976], [4.505, 9.804, 15.055], [1.005, 6.235, 11.767], [5.899, 0.838, 14.382], [9.454, 9.737, 12.336], [1.477, 5.001, 18.429], [2.562, 7.057, 14.994], [3.188, 9.245, 16.697], [0.845, 4.061, 14.243], [7.365, 0.288, 12.603], [8.317, 2.082, 12.667], [9.969, 9.237, 14.436]]}, "run_times": ["melt and quench of 2 cells with the learned potential PET-MAD, 64 runs (154 atoms): 1,735 to 4,875 s each on 4 vCPUs (AMD EPYC, Intel Xeon).", "r²SCAN relaxation, 128 runs (154 atoms): 93 to 988 s each on 16 vCPUs (AMD EPYC, Intel Xeon).", "HSE06 single point, 4 runs (154 atoms): 385 to 633 s each on 16 vCPUs (AMD EPYC, Intel Xeon)."]}